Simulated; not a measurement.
{"material": "amorphous Bi₂₅Ga₁₅Al₁₁Te₄₉ oxide", "family": "optical oxide films and glasses", "design": {"base": "Te", "second": "Bi", "second_percent": 25, "third": "Ga", "third_percent": 15, "fourth": "Al", "fourth_percent": 11}, "nominal_atomic_percent": {"Al": 4.01, "Bi": 9.11, "Ga": 5.46, "O": 63.57, "Te": 17.85}, "method": "The learned potential PET-MAD-S 1.6 cooled 6 melts of about 99 atoms (starting temperature 3300 to 3800 K) at 72 to 84 K/ps, with its pressure corrected to DFT's, to 45% of their starting temperature, and then to 300 K in a few ps. r²SCAN+rVV10 then relaxed each glass's atoms and volume at 0 K. Springs kept the hot anions from pairing. So fast a quench leaves more disorder than a real glass has, and the composition may really crystallise or unmix. VASP then calculated the cells in r²SCAN+rVV10 at one k-point, without spin. A cell counts as relaxed if no force is over 0.15 eV/Å. A learned potential proposes how the ions follow a strain or a field, and directions in which it slides are pinned. That can leave one cell's modulus a fifth too high. The moduli are Voigt's averages, an upper bound. Neighbours are counted within 1.32 times the cation's usual distance to its three nearest anions, and their means are over the cations. The mean bond length averages each kind of bond's median. The formation energy is from the elements' crystals and molecules, whose runs had their own cutoff and k-meshes, with no correction. The electrons' responses are plain r²SCAN's. ε∞ and the Born charges are from our DFT code, by perturbation theory on a 3×3×3 mesh, and the ions' part of κ from its r²SCAN+rVV10 forces at one k-point. For the charges and the ions' part, our DFT code first relaxed each cell's atoms and volume again, in r²SCAN+rVV10. ε∞, the other values and any relaxed structure shown are of the cells as VASP had relaxed them. The spectrum is VASP's, of independent electrons on a 2×2×2 mesh, with the empty bands raised by HSE06's shift. Tauc's line is fitted where α is 30,000 to 200,000 per cm, and no gap is given where it ends well below the cells' lowest transitions. The index is at 633 nm, from our DFT code's ε∞, with that spectrum's dispersion.", "check_against_measurements": {"summary": "Against measurements on dense films and bulk glasses of oxides and oxynitrides, this method's mean error, and its root-mean-square error in a change, were: density 1% low and 5% (45 cases); Young's modulus 18% low and 21% (29 cases); index 1% high and 3% (34 cases); dielectric constant κ 3% low and 37% (76 cases); Tauc gap 13% low and 23% (31 cases, and 1 with no value). Over amorphous materials of all sorts, they were 1% high and 2% for 50 bond lengths, and 1% high and 13% for 53 coordination numbers. No formation energy or thermal conductivity was compared. Those cases had ε∞, the Born charges and the forces from VASP, so the index and κ with our DFT code's haven't been compared with measurements.", "properties": {"density": {"bar": "met", "least_change_taken_as_resolved": "12%"}, "Young's modulus": {"bar": "missed, with an error in a change of 21% (23% among films), against a bar of 11% and 64% for predicting no change", "least_change_taken_as_resolved": "26%"}, "refractive index": {"bar": "missed, with an error in a change of 4.1% among films, against a bar of 3.5% and 19% for predicting no change", "least_change_taken_as_resolved": "7%"}, "dielectric constant κ": {"bar": "missed, with an error in a change of 37% (45% among films), against a bar of 15% and 90% for predicting no change", "least_change_taken_as_resolved": "57%"}, "Tauc gap": {"bar": "missed, with an error in a change of 23%, against a bar of 9% and 39% for predicting no change", "least_change_taken_as_resolved": "26%"}, "mean bond length": {"bar": "missed, with an error in a change of 2.7% among films, against a bar of 2% and 22% for predicting no change", "least_change_taken_as_resolved": "4%"}, "mean coordination number": {"bar": "missed, with an error in a change of 13% (15% among films), against a bar of 10% and 69% for predicting no change", "least_change_taken_as_resolved": "17%"}}}, "density_g_per_cm3": {"mean": 6.023, "standard_error": 0.067, "cells": 6}, "youngs_modulus_gpa": {"mean": 48.859, "standard_error": 2.251, "cells": 6}, "refractive_index": {"mean": 2.121, "standard_error": 0.019, "cells": 4}, "static_dielectric_constant": {"mean": 18.932, "standard_error": 2.064, "cells": 4}, "tauc_gap_ev": {"mean": 3.661, "standard_error": 0.039, "cells": 4}, "mean_coordination": {"mean": 4.447, "standard_error": 0.066, "cells": 6}, "mean_bond_length_angstrom": {"mean": 2.044, "standard_error": 0.01, "cells": 6}, "formation_energy_ev_per_atom": {"mean": -1.491, "standard_error": 0.004, "cells": 6}, "reuss_lower_bound_on_youngs_modulus_gpa": 43.421, "neighbours": {"Al": {"O": {"number": 4.625, "median_distance_angstrom": 1.802}}, "Bi": {"O": {"number": 5.833, "median_distance_angstrom": 2.364}}, "Ga": {"O": {"number": 4.406, "median_distance_angstrom": 1.868}}, "O": {"Al": {"number": 0.293, "median_distance_angstrom": 1.802}, "Bi": {"number": 0.831, "median_distance_angstrom": 2.364}, "Ga": {"number": 0.372, "median_distance_angstrom": 1.868}, "Te": {"number": 1.05, "median_distance_angstrom": 1.92}}, "Te": {"O": {"number": 3.72, "median_distance_angstrom": 1.92}}}, "spectrum": {"note": "Near and below the gap it includes the defect states that so fast a quench leaves.", "photon_energy_ev": [2.7, 3.2, 3.7, 4.2, 4.7, 5.2, 5.7, 6.2, 6.7], "epsilon_2": [0.0, 0.0, 0.114, 0.52, 1.582, 3.103, 4.574, 5.153, 5.458]}, "notes_on_the_results": {"remarks": ["HSE06's highest filled and lowest empty levels at Γ, which may be a defect's, lie 3.59, 3.74, 3.69, 3.80 eV apart in the cells. It puts the six levels on each side of the gap 0.84 eV further apart, on average, than r²SCAN does.", "Tauc's line is fitted to the cells' mean r²SCAN spectrum of independent electrons, raised by that much, where α is 30,000 to 200,000 cm⁻¹. α first reaches 10,000 cm⁻¹ at 3.75 eV and 100,000 cm⁻¹ at 4.55 eV.", "The cells' own indices are 2.134, 2.119, 2.159, 2.071, and those cells' mean density is 5.986 g/cm³."]}, "run_times": ["r²SCAN response to a field in our DFT code, 8 runs (99 to 104 atoms): 32 to 47 s each on one H100.", "r²SCAN+rVV10 relaxation in our DFT code, 4 runs (99 to 104 atoms): 89 to 195 s each on 8 vCPUs (AMD EPYC, Intel Xeon).", "r²SCAN+rVV10 force constants in our DFT code, along moves proposed by the learned potential PET-MAD-S 1.6, 4 runs (99 to 104 atoms): 236 to 1,170 s each on 8 vCPUs (AMD EPYC, Intel Xeon)."]}